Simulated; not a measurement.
{"formula": "YZnGa", "space_group": "Imm2", "property": "orbital make-up of the electronic states", "method": {"name": "r²SCAN, with Löwdin's projections of the states", "program": "our DFT code", "known_error": "In our tests on 61 crystals, our DFT code and VASP agreed within 0.05 eV on a centre and 1 point on a share nine times in ten, but another choice of orbitals often changes a share by 10 to 60% of itself, and typically moves a centre by 0.1 eV, or by 0.3 for an early metal's d and 0.7 for a metal's p."}, "notes": ["Our DFT code projects the states on free atoms' orbitals, made orthogonal by Löwdin's method, and our own script averages over energy, so counts and shares are approximate.", "A shell's centre is the mean energy of the middle 80% of its filled states, over all its element's atoms, and its marks are the means around their 10% and 90% points. Its count includes its share of the bonds, so a formally empty shell has one too.", "In our tests against measurement (in arXiv:1505.05245 and arXiv:2007.11150), r²SCAN put the d states of Zn and Cd 1.6 to 3.2 eV too high.", "Energies are from the Fermi level, and states are counted down to −17 eV. A shell may have gaps between its marks, so its centre is a mean and needn't be a level. Weight in a distant band can pull a mark far out, and the centre too.", "Densities of states are of both spins, and are converged to about 5%, except beside narrow peaks and in dips. Those at the Fermi level are averaged over about 0.1 eV, so beside a steep edge they take in its tail.", "The rest of the states lies in shells that aren't named, such as most elements' outer s, or in no orbital, as between the atoms. Most metals' empty p shells aren't projected on, so their neighbours' counts and shares take in part of that weight.", "The d shell of Y is wide enough to take in part of the neighbours' states, so its weight in the filled states and at the Fermi level can be too high."], "caution": "The crystal's structure or ground state is in some doubt; see the notes after the results.", "structure": {"cell": {"a": 4.344, "b": 7.355, "c": 7.534}, "sites": [["Y", "2a", 0, 0, 0], ["Y", "2b", 0, 0.5, 0.0023], ["Zn", "4d", 0, 0.2473, 0.3346], ["Ga", "4d", 0, 0.2509, 0.6676]], "relaxed_in": "r²SCAN", "starting_structure": "a calculated one from the Alexandria database"}, "values": {"filled_shells": {"Y 4d": {"electrons_per_atom": 2.3, "centre_eV": -2.11, "lower_mark_eV": -6.5, "upper_mark_eV": -0.2}, "Zn 3d": {"electrons_per_atom": 9.9, "centre_eV": -7.47, "lower_mark_eV": -7.8, "upper_mark_eV": -7.2}, "Ga 4s": {"electrons_per_atom": 1.3, "centre_eV": -6.71, "lower_mark_eV": -8.5, "upper_mark_eV": -3.1}, "Ga 4p": {"electrons_per_atom": 2.9, "centre_eV": -2.32, "lower_mark_eV": -5.8, "upper_mark_eV": -0.7}}, "states_at_the_fermi_level_per_eV_per_atom": 0.57, "mean_states_per_eV_per_atom_in_ranges_from_the_fermi_level": {"−1.5 to 0 eV": 0.54, "−0.3 to 0 eV": 0.53, "0 to 0.3 eV": 0.52, "0 to 1.5 eV": 0.42}, "shares_at_the_fermi_level_percent": {"Y 4d": 69, "Ga 4p": 17, "Zn 3d": 1, "the rest": 12}, "states_at_the_fermi_level_per_eV_per_atom_of_its_element": {"Y 4d": 1.17, "Zn 3d": 0.019, "Ga 4s": 0.007, "Ga 4p": 0.29}}, "ground_state": {"method": "r²SCAN", "program": "our DFT code", "energy_above_hull_meV_per_atom": 38, "magnetic_order": "none"}, "notes_on_the_results": {"notes": ["Within 1.5 eV of the Fermi level the density of states, per eV and atom and averaged over about 0.1 eV, is highest (0.64) at −0.95 eV. It stays above half of that from −2.43 to +1.43 eV, which reaches beyond those 1.5 eV. Within 1.5 eV of the Fermi level it is lowest (0.24) at the upper end of that range.", "The remaining notes are on the crystal's structure and ground state.", "The crystal's structure is within 0.1 Å of space group P-6m2.", "The crystal lies 38 meV per atom above another structure of this formula, one built by analogy with a form of ErZnGa, in space group P6_3mc.", "Another structure of this formula, one from the Materials Project in space group P6_3/mmc, lies 13 meV per atom below the crystal."]}, "run_times": {"this_property": ["Our DFT code, r²SCAN single point with density of states (6 atoms, 10×10×10 k-mesh, 18×18×18 k-mesh for the density of states): 54 s on 16 vCPUs (Intel Xeon)."]}}